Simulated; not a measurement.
{"formula": "Na3PS4", "space_group": "P-42_1c", "property": "the electronic and static permittivities, Born charges and optical vibrations at Γ", "method": {"name": "the dielectric response, starting from the crystal as relaxed in r²SCAN", "program": "our DFT code", "run_in": "r²SCAN", "as_run": ["Our DFT code calculated the response to a field and the vibrations at Γ by perturbation theory in r²SCAN, for the relaxed crystal."], "by_quantity": ["birefringence: r²SCAN, of the electrons alone, at long wavelengths; in size", "refractive index: r²SCAN, of the electrons alone, at long wavelengths"], "in_general": "Perturbation theory gives the electronic permittivity and, except in most magnets, the Born charges. Where it can't take the ground state's functional, another stands in. Harmonic vibrations give the ions' part. Against measurements, r²SCAN's electronic permittivity was typically 5% off (HSE06's 2%), at worst 31% high or 66% low, and the top frequency 3%. Across 120 crystals, r²SCAN's static permittivity was typically 4% off below 20, and 21% above. Our DFT code gives the electrons' response and force constants. A repeat uses VASP. Our own scripts take slopes where runs give only forces or Berry phases, impose symmetry and sum rules, find the modes, and apply Gonze and Lee's formulas."}, "notes": ["Our DFT code calculated the response to a field and the vibrations at Γ by perturbation theory in r²SCAN, for the relaxed crystal."], "values": {"electronic_permittivity": 3.86, "static_permittivity": 9.6, "refractive_index": 1.965, "birefringence": 0.012, "lowest_optical_vibration_at_Γ_in_cm⁻¹": 28, "highest_vibration_at_Γ_without_the_longitudinal_shift_in_cm⁻¹": 560, "highest_vibration_at_Γ_with_the_longitudinal_shift_in_cm⁻¹": 562}, "structure": {"cell": {"a": 6.925, "c": 7.114}, "sites": [["Na", "2a", 0, 0, 0], ["Na", "4d", 0, 0.5, 0.0844], ["P", "2b", 0, 0, 0.5], ["S", "8e", 0.151, 0.1914, 0.3349]], "relaxed_in": "r²SCAN", "starting_structure": "a measured one from the Crystallography Open Database"}, "notes_on_the_results": {"notes": ["Electronic permittivity ε∞, with the ions held: 3.88 in the plane of a and b and 3.83 along c, with a mean of 3.86. Well below the gap and above the vibrations, the mean gives a refractive index of 1.965, and the birefringence is 0.012, with the lower index for a field along c.", "Born charges in e, as means over directions: Na1 +1.23 (principal values +1.12, +1.12 and +1.45), Na2 +1.16 (principal values +1.04, +1.06 and +1.37), P +2.77, S −1.58 (principal values −2.27, −1.25 and −1.22).", "Static permittivity, with the ions free and the cell held: 10.0 in the plane of a and b and 8.78 along c, with a mean of 9.59. Of the 5.73 that the ions add to the mean, 1.87 comes from the vibration at 77 cm⁻¹ (kinetic energy 74% Na and 21% S), 0.86 from that at 94 cm⁻¹ (84% Na and 12% S) and 0.67 from that at 98 cm⁻¹ (59% S, 30% Na and 11% P). The polar vibrations' mean frequency, weighted by what each adds and taken over inverse squares, is 102 cm⁻¹. That leaves out those under 77 cm⁻¹, which together add only 0.10.", "Optical vibrations at Γ, without the longitudinal shift, run from 28 to 560 cm⁻¹, and number 45. The lowest one's kinetic energy is 66% Na and 33% S, and the highest one's 65% P and 33% S. With the field that a long polar wave brings, the highest frequency in any direction is 562 cm⁻¹."]}, "run_times": {"this_calculation": ["Our DFT code, r²SCAN DFPT Γ-point phonons, permittivity and Born charges with their ground state (16 atoms, 48 k-points, further k-points of its own for the field's response): 53 s on 16 vCPUs (Intel Xeon)."]}}